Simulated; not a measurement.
{"formula": "ZnO", "space_group": "P6_3mc", "property": "point defect", "of": {"defect": "P on Zn's site"}, "method": {"name": "r²SCAN supercell at one k-point, searched from several starting structures in PBEsol, corrected for its size, and set against HSE06's band edges, with the energies of the states that are stable or nearly so from a larger supercell of 140 atoms", "program": "VASP 6.6.1, with our DFT code for the band edges and the permittivity, and pydefect 0.10.1 for the correction", "known_error": "This sort of defect wasn't checked systematically, but donors' levels deeper than 0.1 eV were 0.4 eV from measured ones on average, and anion vacancies' 0.6 eV; formation energies were 0.5 eV off for Schottky and Frenkel pairs, nearly all in halides, and a like calculation of neutral oxygen vacancies was 0.8 eV off; those tests had no larger supercell."}, "notes": ["Charges from +3 to +1 were calculated, in a supercell of 72 atoms whose images lie 9.7 Å apart. There, at one mean-value k-point, away from Γ, VASP relaxed twelve defect structures with PBEsol, and then, with r²SCAN, the best at each charge that the defect held. A relaxation stops, often at its first step in the second functional, once it is predicted to gain under 4 meV more in the first or 8 meV in the second, and that gain is counted. One that runs out of steps may have up to 50 meV left. The size correction (after Kumagai and Oba) uses a static permittivity of 8.8 to 9.7 by axis.", "The remaining notes are on the crystal's structure and ground state.", "The gap of an oxide of Zn, Cd, In or tetravalent Sn in r²SCAN is often half the real one."], "caution": "Some of these results are doubtful; see the notes after them.", "values": {"host_band_gap_eV": 2.53, "stable_charges": [3, 2], "further_charges_may_be_stable": true, "transition_levels": [{"charges": "+3/+2", "above_valence_band_eV": null, "below_conduction_band_eV": null}], "formation_energy_with_fermi_level_at_valence_band_top_eV": {"+3": -5.17, "+2": null}, "formation_energy_with_fermi_level_in_mid_gap_eV": -1.38, "growth_for_these_energies": {"favours_the_defect": "most", "chemical_potentials_from_elements_at_0_K_eV": {"P": -0.78, "Zn": 0.0}, "in_equilibrium_with": ["elemental Zn", "solid Zn₃(PO₄)₂ from the Materials Project"]}}, "structure": {"cell": {"a": 3.235, "c": 5.212}, "sites": [["Zn", "2b", "1/3", "2/3", 0], ["O", "2b", "1/3", "2/3", 0.3795]], "relaxed_in": "r²SCAN", "starting_structure": "a measured one from the Crystallography Open Database"}, "ground_state": {"method": "r²SCAN", "program": "our DFT code", "energy_above_hull_meV_per_atom": 0, "magnetic_order": "none"}, "notes_on_the_results": {"notes": ["Aligned by the mean electrostatic potential, HSE06's valence-band top lies 0.92 eV below r²SCAN's, and its conduction-band bottom 0.38 eV above r²SCAN's, whose gap is 1.23 eV with the supercell's settings. Unless it is said below, a deep level stays put while those edges move, so its depth changes by that edge's shift.", "With r²SCAN, VASP also relaxed the states that are stable or nearly so in a larger supercell, of 140 atoms whose images lie 12.4 Å apart, and corrected them likewise. That changed their energies by −0.19 eV at +3. The results include those changes, while the structures and any other state's energy are the first cell's. Counting from the valence-band top, the first cell alone gave (+3/+2) not settled; (+2/+1) not settled; (+1/0) not settled. A still larger cell might move the formation energy by up to as much again, either way.", "The level (+3/+2) isn't settled: at a charge of +2, no state was found that holds its electron, but with a calculated band mass of 0.2 free-electron masses that would be bound too tightly for a hydrogen-like model. It isn't known whether the defect can turn negative.", "At a charge of +3, it has 4 O at 1.56 Å, where Zn had 4 O at 1.97 Å.", "These further numbers aren't settled. With a calculated band mass of 0.2 free-electron masses, a hydrogen-like model would bind the electron at a charge of +2 by roughly 0.3 eV, though it doesn't hold for so tight an orbit.", "Whether a charge more negative than +2 is stable isn't known, since that turns on an energy that this method can't give.", "These numbers aren't settled, and are only for information. With the Fermi level at the valence-band top, the formation energy came out at −2.90 eV or less at a charge of +2, −0.50 eV or less at +1 and 2.00 eV or less at 0. A bound isn't a run's energy, but that of the next charge with a weakly bound carrier added.", "O₂ is taken as no richer than at 1000 K and 1 bar, and all else is at 0 K. With the Fermi level less than 1.72 eV above the valence-band top its energy is below zero, so it would form until it had pushed the Fermi level back.", "The size correction reaches 2.2 eV in the first supercell, so the energy at a charge of +3 is less sure. Only the nearest neighbours are listed, so longer bonds may be left out. HSE06 often makes so wide a gap too narrow, by a few tenths of an eV or, in the widest, by over 2 eV, so levels may lie further from one edge or both than is given, and one just inside the true gap may be missed. The edges' error also passes into the formation energies of charged states, and of those with a shallow or localised carrier.", "This defect has settled charges or levels only in r²SCAN, so no other functional confirms them. The defect wasn't calculated in DD-RSH-CAM.", "Across a series of dopants on Zn's site in this crystal, r²SCAN and HSE06 mostly agree on the trend of the levels that both give as values. Among 14 dopants, 63 pairs of those levels have the same charges and lie at least 5% of the gap apart in some functional, and both put 62 of these pairs in the same order. That leaves out any level that one of them doesn't settle, on which they may agree less. On whether a dopant can turn positive, negative, both or neither anywhere in the gap, they agree for 13 of the 13 whose stable charges both give. DD-RSH-CAM has too few of those levels to be compared."]}, "run_times": {"this_property": ["Our DFT code, r²SCAN single point (4 atoms, 245 k-points): 4 s on 4 vCPUs (Intel Xeon Platinum 8488C).", "Our DFT code, HSE06 single point with band energies (4 atoms, 405 k-points, bands at 1 k-point): 16 s on 16 vCPUs (AMD EPYC).", "Our DFT code, r²SCAN single point with band energies (4 atoms, 486 k-points, bands at 4 k-points): 6 s on 4 vCPUs (Intel Xeon Platinum 8488C).", "Our DFT code, r²SCAN DFPT Γ-point phonons, permittivity and Born charges with their ground state (4 atoms, 600 k-points, further k-points of its own for the field's response): 44 s on 4 vCPUs (Intel Xeon).", "pydefect, finite-size charge corrections, 15 runs: 2 to 3 s each on 4 vCPUs, summing to 31 s.", "Its runs, timed or not, include those on the perfect crystal, and any on an element, but not those behind its hull of competing phases."]}}